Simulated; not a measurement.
{"formula": "Ti2AgZn", "space_group": "P4/mmm", "property": "relaxed structure and formation energy", "method": {"name": "r²SCAN", "program": "dft", "known_error": "On alloys and other crystals with few anions or none in our tests, it missed measured formation enthalpies by 0.05 eV per atom and volumes by 1.5% on average. Its competing phases and elements may have used any of our builds. Put on one zero, their energies agreed within 0.13 meV per atom in nine of ten, but about one magnetic run in fifty ended in another state."}, "notes": ["A learned potential took the relaxation's first steps, and DFT finished it. No distortion of lower symmetry was looked for, except any that an order of spins or orbitals brings, so the crystal may be unstable against one.", "The hull is built from a list of measured and predicted phases of these elements, in the same method. Most of those were relaxed by a learned potential and then loosely by DFT, which in a few left the potential's cell as it was.", "In our tests the cohesive energies of 22 transition metals missed by 0.4 eV per atom on average, and a compound carries its elements' errors in proportion.", "The states at the Fermi level are averaged over about 0.1 eV.", "The formation energy is relative to ω-Ti (lower in r²SCAN than its usual form), fcc Ag and hcp Zn.", "Our list of phases has no other structure of this formula, so none was compared.", "r²SCAN can give a metal moments that are too large, or that the real one lacks, and can choose the wrong order."], "values": {"formation_energy_eV_per_atom": -0.099, "energy_above_hull_meV_per_atom": 60, "cohesive_energy_eV_per_atom": 3.53, "band_gap_eV": 0.0, "states_at_fermi_level_per_eV_per_atom": 0.58, "unenhanced_sommerfeld_coefficient_mJ_per_K2_per_mol_of_atoms": 1.37, "density_g_per_cm3": 6.88, "volume_Å3_per_atom": 16.22, "magnetic_order": "antiferromagnetic", "kind_of_order_is_decided_in_this_method": true, "net_moment_μB_per_formula_unit": 0.0, "dimensions_of_bonding": 3, "is_polar": false, "nearest_neighbours_Å": {"Ti–Zn": 2.77, "Ag–Ag": 2.84}, "neighbours": {"Ti": "4 Zn at 2.77 Å, 4 Ti at 2.84 Å and 4 Ag at 2.92 Å [cuboctahedron]", "Ag": "4 Ag at 2.84 Å and 8 Ti at 2.92 Å [cuboctahedron]", "Zn": "8 Ti at 2.77 Å and 4 Zn at 2.84 Å [cuboctahedron]"}, "lowest_mixture_of_other_formulas": [{"formula": "TiAg", "space_group": "P4/nmm", "share_of_atoms": 0.5, "formation_energy_eV_per_atom": -0.054, "structure_is_from": "the Materials Project"}, {"formula": "TiZn", "space_group": "P4/mmm", "share_of_atoms": 0.5, "formation_energy_eV_per_atom": -0.263, "structure_is_by_analogy": true}], "energy_above_that_mixture_meV_per_atom": 60}, "structure": {"cell": {"a": 2.841, "c": 8.037}, "sites": [["Ti", "2g", 0, 0, 0.2631], ["Ag", "1c", 0.5, 0.5, 0], ["Zn", "1d", 0.5, 0.5, 0.5]], "relaxed_in": "r²SCAN", "before_relaxation": {"source": "a calculated one from the Alexandria database", "space_group": "P4/mmm", "cell": {"a": 2.879, "c": 7.949}, "sites": [["Ti", "2g", 0, 0, 0.2634], ["Ag", "1c", 0.5, 0.5, 0], ["Zn", "1d", 0.5, 0.5, 0.5]]}}, "run_times": {"relaxation_and_ground_state": ["The learned potential PET-MAD, first guess at the structure, which DFT may not use (4 atoms): 14 s on 4 vCPUs (AMD EPYC).", "r²SCAN single point, 15 runs: from 7 s (4 atoms, 486 k-points, light settings) to 81 s (8 atoms, 294 k-points, spin-polarised, light settings) on 4 vCPUs (Intel Xeon), summing to 6.1 min.", "r²SCAN relaxation (4 atoms, 588 k-points, spin-polarised, 5 steps): 28 s on 4 vCPUs (Intel Xeon).", "r²SCAN relaxation, 2 runs (4 atoms, 3,240 k-points, spin-polarised): 22 s (6 steps) and 42 s (5 steps) on 16 vCPUs (Intel Xeon).", "r²SCAN single point, 3 runs (8 atoms, spin-polarised, light settings): from 97 s (243 k-points) to 6.2 min (294 k-points) on 4 vCPUs (Intel Xeon), summing to 11 min.", "r²SCAN single point with band energies (4 atoms, 3,240 k-points, bands at 288 k-points, spin-polarised): 20 s on 16 vCPUs (Intel Xeon).", "Together these used 94 vCPU-minutes."]}}